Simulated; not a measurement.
{"material": "amorphous SiO₂/largely crystalline HfO₂ with an oxide layer of 75% Sr and 25% Tc", "family": "dipole layers between amorphous silica and largely crystalline hafnia", "design": {"dopant": "Tc", "codopant": "Sr", "share": 75}, "added_cations_1e14_per_cm2": {"Sr": 5.44, "Tc": 1.81}, "method": "Learned potentials made this structure. NEP89 quenched the two films, and PET-MAD relaxed them, and then, with every mass set to 25 u, melted the middle of the stack at 5000 K, held it at 3200 K for 4.5 ps, cooled it to 1400 K in 9 ps and then to 100 K, and relaxed it. r²SCAN at 500 eV (PAW, Γ point, dipole correction) then relaxed it for up to 12 steps, towards 0.12 eV/Å. Atoms tagged 0 stayed where the potentials put them, and those tagged 2 moved as one body. The undoped stacks' and crystalline oxides' values were calculated beforehand in the DFT code, with the same PAW files. A threshold shift is the vacuum step of a blank, which is the same stack with a layer of HfO₂, less this stack's. In trials with Tc alone, no chain of bonds joined the silica to the hafnia in 8 of 11 cells. The shift of such a cell is that of two separate faces with the oxide between them, and not of a bonded gate stack.", "check_against_measurements": "This method missed its check: for six elements, differences between mean shifts were 0.32 V off, where 0.25 was allowed and predicting no change gives 0.44. That supports a large change's direction, and not its size. The other quantities are unchecked. Measured with Sr alone, in other stacks: the most negative of five caps of unknown dose (Kirsch et al., Applied Physics Letters, 2008), whose shifts were 0.25 to 0.6 V in size (Sivasubramani et al., VLSI Symposium 2007). No measured shift was compared for Tc.", "limits": "There is no silicon channel, gate metal or fixed charge, and the layer was put at the interface by hand. The potentials have no explicit long-range electrostatics. PET-MAD's energies favour large dipoles more than r²SCAN's do, so it probably exaggerates differences between layers. The slab's free faces can set its gap. The melt's height is fixed by an assumed volume for each oxide, which the added thickness mostly repeats.", "note": "This is one small glass. Its step scatters from glass to glass by 0.6 to 1.2 V, depending on the layer, so only the mean of many is a prediction. A state's shares are as the DFT code divides it among the atoms, and another division would give other shares.", "zero_of_the_shifts": "The blank only adds HfO₂ to HfO₂, which should shift nothing, yet its vacuum step lies 0.26 ± 0.05 V from that of the stack with no layer, for an unknown cause. So the zero of these shifts is unsure by about that much, and those from the blank were mostly more negative than the measured ones.", "threshold_shift_of_all_cells_V": {"mean": -0.883, "standard_error": 0.09, "cells": 110, "mean_from_the_stack_with_no_layer": -0.602}, "r2SCAN": {"vacuum_step_hafnia_less_silica_eV": -1.72, "slab_gap_eV": 0.79, "highest_filled_state_shares": {"Si": 0.04, "O": 0.95, "Hf": 0.0, "Sr": 0.01, "Tc": 0.0}, "lowest_empty_state_shares": {"Si": 0.0, "O": 0.49, "Hf": 0.01, "Sr": 0.01, "Tc": 0.49}, "threshold_shift_V": 0.324, "largest_force_left_eV_per_angstrom": 0.681, "dopants": {"Sr": {"effective_coordination_number": 5.56, "oxygen_bond_angstrom": 2.53, "share_of_its_oxygens_on_Si": 0.53, "share_of_its_oxygens_on_Hf": 0.38}, "Tc": {"effective_coordination_number": 3.93, "oxygen_bond_angstrom": 1.705, "share_of_its_oxygens_on_Si": 0.0, "share_of_its_oxygens_on_Hf": 0.25}}, "Si_O_Si_bridges": 43, "oxygens_on_one_Si": 10, "O_O_bonds": 0}, "structure_from_the_learned_potentials": {"cell_angstrom": [10.5, 10.5, 30.0], "elements": "Si O O Si O O O O O O O O O O Si O O O O Si O Si O Si O O O Si O O Si O Si Si O O O O O Si O O Si Si Si Si Si O O O O O O Si Si O O O Si Si Si Si O O O O O O Si Si O O O O Hf O O Hf Hf O O Hf O O O O O Hf Hf O O Hf Hf O O Hf O O O O O Hf O O O Hf Hf Hf O O Hf O O O Hf O O O O O O O O Hf O Hf Hf Hf Hf O O O O O O O O Hf Hf Hf Hf O O O Sr O Tc O O O O O O Sr O O O O Sr O Tc Sr Sr Sr O", "tags": "100111110011010010000000101011011001100100010100000110010011110011111001221221222221111112221121211121212221121212221122112211212111221212221111111111111111111111111", "positions_angstrom": [[5.839, 6.067, 9.779], [6.033, 1.217, 6.358], [3.886, 8.082, 8.674], [4.232, 6.693, 12.26], [1.192, 1.3, 11.979], [0.628, 6.478, 11.842], [10.313, 0.39, 9.828], [7.13, 5.174, 10.355], [4.447, 2.524, 8.085], [1.002, 2.716, 5.322], [3.381, 2.663, 12.587], [7.253, 2.767, 11.572], [8.086, 0.843, 8.044], [1.386, 7.854, 9.756], [3.244, 1.565, 8.614], [6.092, 9.52, 7.89], [1.354, 3.893, 11.571], [9.304, 9.105, 8.093], [6.905, 5.936, 6.087], [1.547, 9.244, 5.925], [5.449, 5.414, 8.337], [9.769, 4.477, 8.554], [0.288, 3.91, 7.454], [2.596, 6.413, 6.048], [6.691, 10.171, 12.466], [10.462, 9.365, 5.646], [8.041, 9.809, 10.251], [6.982, 0.121, 7.06], [1.903, 9.669, 16.667], [4.611, 5.925, 10.848], [2.14, 1.703, 5.936], [9.265, 4.594, 11.715], [3.232, 8.915, 17.136], [4.805, 9.402, 8.861], [7.857, 9.764, 5.992], [8.886, 3.438, 9.43], [2.919, 7.698, 11.962], [8.753, 5.523, 7.864], [1.642, 5.239, 5.45], [2.255, 2.484, 11.515], [5.622, 3.816, 6.186], [9.032, 7.354, 6.029], [8.516, 5.862, 6.3], [8.132, 9.658, 11.925], [4.952, 2.414, 6.534], [0.15, 0.197, 11.43], [9.152, 8.893, 6.458], [4.192, 6.049, 6.029], [2.104, 0.169, 5.384], [2.278, 7.878, 5.343], [9.487, 4.816, 5.439], [2.736, 2.08, 10.038], [0.857, 9.256, 11.833], [5.515, 5.344, 6.701], [2.284, 7.912, 8.426], [5.025, 9.682, 10.462], [2.138, 6.531, 7.603], [2.01, 1.713, 7.572], [8.943, 10.399, 9.065], [1.461, 7.806, 11.37], [0.241, 5.018, 11.231], [8.028, 3.883, 10.819], [3.814, 0.082, 8.452], [1.738, 9.137, 7.529], [0.145, 5.326, 9.63], [9.296, 0.278, 12.308], [6.414, 7.513, 9.565], [4.228, 10.344, 12.932], [5.226, 9.45, 12.072], [0.465, 4.179, 5.864], [3.65, 2.209, 5.587], [5.338, 7.882, 12.505], [7.294, 10.151, 24.612], [2.046, 3.14, 24.63], [7.452, 8.615, 20.442], [2.046, 10.144, 24.617], [4.49, 6.637, 24.679], [2.415, 8.419, 20.534], [5.919, 3.14, 23.138], [9.734, 3.144, 24.676], [7.294, 3.147, 24.606], [0.674, 10.145, 23.146], [9.735, 6.647, 24.669], [1.095, 4.904, 19.155], [6.722, 6.651, 20.866], [3.608, 5.286, 18.725], [0.892, 3.039, 21.026], [4.907, 3.138, 18.99], [7.326, 4.745, 20.512], [2.046, 6.647, 24.628], [4.49, 3.135, 24.674], [0.676, 3.146, 23.155], [2.566, 5.031, 20.623], [8.645, 2.881, 20.495], [10.059, 4.895, 22.86], [2.51, 2.34, 17.064], [2.082, 8.392, 22.666], [3.546, 10.193, 20.718], [6.136, 10.174, 21.031], [7.731, 6.267, 16.145], [7.33, 8.394, 22.661], [10.261, 6.631, 19.435], [10.057, 8.396, 22.854], [0.823, 6.698, 21.101], [2.085, 4.897, 22.673], [8.588, 8.395, 24.243], [3.338, 1.387, 24.251], [7.367, 1.339, 20.571], [4.318, 3.103, 17.132], [7.332, 4.902, 22.657], [2.222, 1.316, 20.457], [4.489, 10.137, 24.676], [9.029, 5.082, 19.5], [9.735, 10.145, 24.669], [8.585, 1.395, 24.24], [7.329, 1.396, 22.654], [10.016, 5.975, 14.492], [3.452, 6.753, 20.928], [10.058, 1.398, 22.856], [4.802, 1.388, 22.854], [9.484, 8.402, 15.748], [6.102, 3.15, 21.033], [4.808, 4.891, 22.863], [3.338, 8.387, 24.252], [1.89, 4.257, 16.575], [2.18, 5.931, 17.552], [8.586, 4.895, 24.243], [4.877, 10.214, 19.076], [5.92, 10.141, 23.143], [1.354, 7.637, 18.756], [6.102, 1.444, 18.971], [6.283, 4.591, 18.838], [2.082, 1.4, 22.666], [4.806, 8.389, 22.861], [0.943, 1.84, 18.636], [7.296, 6.646, 24.622], [2.342, 1.851, 15.262], [0.676, 6.646, 23.151], [5.925, 6.641, 23.148], [3.341, 4.888, 24.256], [10.231, 3.323, 19.39], [1.018, 10.127, 20.774], [3.498, 8.656, 18.779], [3.446, 3.214, 20.458], [10.357, 9.925, 18.251], [9.342, 0.656, 16.209], [9.359, 6.717, 15.856], [9.062, 3.057, 17.54], [3.882, 5.707, 13.432], [3.434, 1.283, 18.748], [8.559, 8.189, 12.222], [7.308, 2.37, 15.325], [6.258, 8.717, 18.91], [5.595, 6.696, 17.835], [8.946, 8.005, 19.235], [4.575, 9.809, 16.98], [9.957, 3.01, 14.876], [10.398, 6.209, 17.218], [8.637, 7.261, 10.071], [8.571, 10.4, 20.069], [8.886, 2.287, 15.965], [2.243, 4.19, 14.129], [2.241, 10.323, 14.156], [5.665, 1.972, 13.084], [3.294, 7.332, 16.587]]}, "structure_after_r2SCAN": {"cell_angstrom": [10.5, 10.5, 30.0], "elements": "Si O O Si O O O O O O O O O O Si O O O O Si O Si O Si O O O Si O O Si O Si Si O O O O O Si O O Si Si Si Si Si O O O O O O Si Si O O O Si Si Si Si O O O O O O Si Si O O O O Hf O O Hf Hf O O Hf O O O O O Hf Hf O O Hf Hf O O Hf O O O O O Hf O O O Hf Hf Hf O O Hf O O O Hf O O O O O O O O Hf O Hf Hf Hf Hf O O O O O O O O Hf Hf Hf Hf O O O Sr O Tc O O O O O O Sr O O O O Sr O Tc Sr Sr Sr O", "tags": "100111110011010010000000101011011001100100010100000110010011110011111001221221222221111112221121211121212221121212221122112211212111221212221111111111111111111111111", "positions_angstrom": [[5.886, 6.073, 9.757], [6.033, 1.217, 6.358], [3.886, 8.082, 8.674], [4.385, 6.784, 12.242], [1.167, 1.39, 11.985], [0.585, 6.556, 11.815], [10.339, 0.401, 9.824], [7.175, 5.19, 10.341], [4.447, 2.524, 8.085], [1.002, 2.716, 5.322], [3.401, 2.682, 12.5], [7.267, 2.808, 11.6], [8.086, 0.843, 8.044], [1.426, 7.862, 9.774], [3.244, 1.565, 8.614], [6.092, 9.52, 7.89], [1.413, 3.995, 11.545], [9.304, 9.105, 8.093], [6.905, 5.936, 6.087], [1.547, 9.244, 5.925], [5.449, 5.414, 8.337], [9.769, 4.477, 8.554], [0.288, 3.91, 7.454], [2.596, 6.413, 6.048], [6.732, 10.288, 12.434], [10.462, 9.365, 5.646], [8.073, 9.828, 10.254], [6.982, 0.121, 7.06], [3.34, 10.328, 16.682], [4.677, 5.96, 10.851], [2.14, 1.703, 5.936], [9.292, 4.616, 11.726], [4.735, 9.601, 17.003], [4.805, 9.402, 8.861], [7.857, 9.764, 5.992], [8.911, 3.432, 9.447], [2.939, 7.594, 12.023], [8.753, 5.523, 7.864], [1.642, 5.239, 5.45], [2.226, 2.546, 11.472], [5.622, 3.816, 6.186], [9.032, 7.354, 6.029], [8.516, 5.862, 6.3], [8.168, 9.721, 11.925], [4.952, 2.414, 6.534], [0.192, 0.219, 11.43], [9.152, 8.893, 6.458], [4.192, 6.049, 6.029], [2.104, 0.169, 5.384], [2.278, 7.878, 5.343], [9.487, 4.816, 5.439], [2.697, 2.088, 10.016], [0.948, 9.307, 11.809], [5.515, 5.344, 6.701], [2.284, 7.912, 8.426], [5.054, 9.754, 10.434], [2.138, 6.531, 7.603], [2.01, 1.713, 7.572], [8.966, 10.411, 9.058], [1.512, 7.837, 11.387], [0.25, 5.075, 11.228], [8.057, 3.899, 10.826], [3.814, 0.082, 8.452], [1.738, 9.137, 7.529], [0.13, 5.351, 9.624], [9.343, 0.313, 12.308], [6.452, 7.524, 9.557], [4.264, 10.406, 12.915], [5.283, 9.568, 12.028], [0.465, 4.179, 5.864], [3.65, 2.209, 5.587], [5.438, 8.008, 12.406], [8.908, 10.889, 24.472], [3.66, 3.878, 24.489], [9.026, 9.365, 20.293], [3.661, 10.883, 24.477], [6.104, 7.375, 24.538], [4.028, 9.092, 20.383], [7.533, 3.878, 22.998], [11.348, 3.882, 24.535], [8.908, 3.886, 24.465], [2.288, 10.884, 23.005], [11.35, 7.385, 24.529], [2.661, 5.606, 18.988], [8.323, 7.39, 20.699], [5.151, 5.924, 18.532], [2.503, 3.811, 20.891], [6.465, 3.885, 18.808], [8.922, 5.477, 20.342], [3.66, 7.385, 24.488], [6.104, 3.873, 24.533], [2.29, 3.885, 23.014], [4.125, 5.719, 20.468], [10.239, 3.627, 20.386], [11.673, 5.633, 22.72], [4.078, 2.959, 16.934], [3.697, 9.131, 22.526], [5.144, 10.894, 20.557], [7.728, 10.922, 20.892], [9.196, 7.229, 16.246], [8.945, 9.133, 22.52], [11.861, 7.332, 19.286], [11.671, 9.134, 22.714], [2.414, 7.417, 20.952], [3.7, 5.636, 22.532], [10.203, 9.134, 24.102], [4.952, 2.126, 24.111], [8.924, 2.098, 20.428], [5.862, 3.781, 16.952], [8.946, 5.641, 22.516], [3.838, 2.028, 20.338], [6.103, 10.876, 24.536], [10.621, 5.782, 19.292], [11.35, 10.884, 24.528], [10.2, 2.133, 24.1], [8.943, 2.134, 22.514], [11.124, 6.289, 14.474], [5.059, 7.433, 20.744], [11.672, 2.136, 22.716], [6.417, 2.126, 22.714], [11.129, 8.957, 15.218], [7.7, 3.898, 20.885], [6.422, 5.63, 22.723], [4.952, 9.125, 24.111], [3.262, 4.786, 16.495], [3.727, 6.529, 17.332], [10.2, 5.633, 24.103], [6.446, 10.953, 18.88], [7.534, 10.879, 23.003], [2.993, 8.243, 18.602], [7.668, 2.191, 18.816], [7.856, 5.324, 18.683], [3.696, 2.138, 22.526], [6.42, 9.127, 22.72], [2.546, 2.529, 18.556], [8.91, 7.384, 24.482], [3.864, 2.325, 15.176], [2.291, 7.384, 23.011], [7.539, 7.38, 23.008], [4.955, 5.626, 24.116], [11.821, 4.019, 19.267], [2.617, 10.847, 20.648], [5.108, 9.339, 18.638], [5.045, 3.93, 20.331], [11.945, 10.661, 18.319], [10.95, 1.102, 16.172], [10.79, 7.373, 15.71], [10.578, 3.527, 17.507], [4.337, 5.854, 13.522], [5.024, 2.018, 18.636], [8.57, 8.25, 12.256], [8.57, 2.491, 15.759], [7.871, 9.485, 18.736], [7.056, 7.459, 17.776], [10.58, 8.745, 19.187], [6.035, 10.571, 16.832], [10.908, 3.442, 14.708], [11.948, 6.979, 17.009], [8.675, 7.292, 10.102], [10.134, 11.164, 19.922], [10.207, 2.643, 16.031], [2.703, 4.41, 14.055], [2.483, 10.903, 14.293], [5.669, 2.049, 13.145], [4.812, 8.027, 16.46]]}, "run_times": ["melt and quench of 2 cells with the learned potential PET-MAD, 64 runs (165 atoms): 2,570 to 5,866 s each on 4 vCPUs (AMD EPYC, Intel Xeon).", "r²SCAN relaxation, 127 runs (165 atoms): 171 to 1,228 s each on 16 vCPUs (AMD EPYC, Intel Xeon).", "HSE06 single point, 4 runs (165 atoms): 699 to 2,235 s each on 16 vCPUs (AMD EPYC, Intel Xeon)."]}